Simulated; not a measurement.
{"formula": "VW2Cr3", "space_group": "P4/mmm", "property": "magnetic moments under pressure", "method": {"name": "r²SCAN, from cells of slightly less and more volume with the shape and atoms relaxed, at 0 K", "program": "dft", "known_error": "In our tests of r²SCAN on three strongly magnetic metals, the net moment's fall with pressure was within 12% of the measured one in two of them, but three times too small in YFe₂, and in 29 crystals whose d ln m/d ln V was 1 or more, another meta-GGA found no magnetic order in half, and typically differed by a factor of two in the rest."}, "notes": ["r²SCAN can give V, Cr or Mn moments that are too large, or that the real metal lacks, and may then make it far too soft. In one test, on ten metals in which a third or more of the atoms were of those elements and had at least 1 μB, three bulk moduli were 24 to 43% below the measured ones, and the rest within 18%.", "The values leave out spin–orbit coupling.", "The remaining notes are on the crystal's structure and ground state.", "r²SCAN puts the magnetic metals Cr, Fe and Co too low in energy beside many of their compounds, so one that has been made can seem unstable, most of all where that element is among its competing phases.", "r²SCAN can give a metal moments that are too large, or that the real one lacks, and can choose the wrong order."], "structure": {"cell": {"a": 2.991, "c": 8.944}, "sites": [["V", "1a", 0, 0, 0], ["W", "2g", 0, 0, 0.3306], ["Cr", "1d", 0.5, 0.5, 0.5], ["Cr", "2h", 0.5, 0.5, 0.1628]], "relaxed_in": "r²SCAN", "starting_structure": "a calculated one from the Alexandria database"}, "values": {"log_moment_slope_with_log_volume": 6.1, "hydrostatic_bulk_modulus_GPa": 228}, "ground_state": {"method": "r²SCAN", "program": "dft", "energy_above_hull_meV_per_atom": 132, "magnetic_order": "ferrimagnetic"}, "notes_on_the_results": {"notes": ["With 2% less and more volume (steps of 0.02 in ln V), and the shape and atoms relaxed, in the same magnetic order, the pressure changes by +4.81 and −4.29 GPa, which is a bulk modulus of 228 GPa. Each 1% of volume changes a by 0.33% and c by 0.34%.", "The integral of the spin density's size, which is 0.79 μB per atom, changes by −12.05% when squeezed and by +12.34% when stretched, so d ln m/d ln V is 6.10. The net moment changes by −0.027 and +0.025 μB per formula unit."]}, "run_times": {"this_property": ["r²SCAN relaxation in a fixed cell, 5 runs (6 atoms, 1,152 k-points, spin-polarised): from 12 s (1 step) to 18 s (4 steps) on 16 vCPUs (AMD EPYC), summing to 73 s."]}}